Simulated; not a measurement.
{"formula": "Ba11Os4O24", "space_group": "I4_1/a", "property": "relaxed structure and formation energy", "method": {"name": "r²SCAN", "program": "dft", "known_error": "On oxides and halides in our tests, it missed measured formation enthalpies by 0.07 eV per atom and volumes by 1% on average. Its competing phases and elements may have used any of our builds. Put on one zero, their energies agreed within 0.13 meV per atom in nine of ten, but about one magnetic run in fifty ended in another state."}, "notes": ["A learned potential took the relaxation's first steps, and DFT finished it. No distortion of lower symmetry was looked for, except any that an order of spins or orbitals brings, so the crystal may be unstable against one.", "The values with spin–orbit coupling rest on a further run, with no atom moved and the spins started along c. All the others leave it out.", "The hull is built from a list of measured and predicted phases of these elements, in the same method. Most of those were relaxed by a learned potential and then loosely by DFT, which in a few left the potential's cell as it was.", "In our tests the cohesive energies of 22 transition metals missed by 0.4 eV per atom on average, and a compound carries its elements' errors in proportion.", "A label such as Ba1 counts that element's sites, in the structure's order.", "The formation energy is relative to bcc Ba, hcp Os and O₂ molecules.", "Our list of phases has no other structure of this formula, so none was compared.", "The magnetic orders were compared without spin–orbit coupling, which is strong on Os, and can change which is lowest.", "r²SCAN can choose the wrong magnetic order, or give one to a crystal that really has none."], "caution": "Some of these results are doubtful; see the notes after them.", "values": {"formation_energy_eV_per_atom": -2.364, "energy_above_hull_meV_per_atom": 0, "cohesive_energy_eV_per_atom": 5.52, "band_gap_eV": 0.25, "gap_is_direct": false, "least_direct_gap_eV": 0.27, "density_g_per_cm3": 7.02, "volume_Å3_per_atom": 16.1, "magnetic_order": "antiferromagnetic", "kind_of_order_is_decided_in_this_method": false, "net_moment_μB_per_formula_unit": 0.0, "formation_energy_with_spin_orbit_eV_per_atom": -2.369, "band_gap_with_spin_orbit_eV": 0.19, "dimensions_of_bonding": 3, "is_polar": false, "nearest_neighbours_Å": {"Os–O": 1.85, "Ba–O": 2.53}, "neighbours": {"Ba1": "12 O (4 at 2.94, 4 at 3.01 and 4 at 3.14 Å) [BaO₁₂ cuboctahedron]", "Ba2": "10 O at 2.72 to 3.21 Å", "Ba3": "8 O at 2.53 to 2.98 Å", "Ba4": "9 O at 2.66 to 3.10 Å", "Os1": "6 O (4 at 1.91 and 2 at 2.00 Å) [OsO₆ octahedron]", "Os2": "6 O (2 at 1.85, 2 at 1.90 and 2 at 1.91 Å) [OsO₆ octahedron]", "O1, O5 and O6": "1 Os at 1.91 to 2.00 Å and 5 Ba at 2.66 to 3.21 Å", "O2 and O3": "1 Os at 1.85 to 1.90 Å and 3 Ba at 2.53 to 2.84 Å", "O4": "1 Os at 1.91 Å and 4 Ba at 2.66 to 2.98 Å"}, "shortest_distances_of_other_pairs_Å": {"Ba–Os": 3.41, "Ba–Ba": 3.61}, "lowest_mixture_of_other_formulas": [{"formula": "Ba3OsO6", "space_group": "I4/m", "share_of_atoms": 0.769, "formation_energy_eV_per_atom": -2.361, "structure_is_from": "OQMD"}, {"formula": "Ba2OsO6", "space_group": "P-3m1", "share_of_atoms": 0.231, "formation_energy_eV_per_atom": -2.123, "structure_is_from": "our own calculations"}], "energy_above_that_mixture_meV_per_atom": -58}, "structure": {"origin_choice": 2, "cell": {"a": 12.273, "c": 16.675}, "sites": [["Ba", "4a", 0, 0.25, 0.125], ["Ba", "8e", 0, 0.25, 0.3599], ["Ba", "16f", 0.0264, 0.0398, 0.7208], ["Ba", "16f", 0.2081, 0.0123, 0.1356], ["Os", "8c", 0, 0, 0], ["Os", "8d", 0, 0, 0.5], ["O", "16f", 0.0117, 0.489, 0.1137], ["O", "16f", 0.0696, 0.4244, 0.5812], ["O", "16f", 0.0972, 0.1179, 0.4801], ["O", "16f", 0.0973, 0.4363, 0.4238], ["O", "16f", 0.1143, 0.3844, 0.9886], ["O", "16f", 0.111, 0.1087, 0.0024]], "relaxed_in": "r²SCAN", "before_relaxation": {"source": "a calculated one from the Materials Project", "space_group": "I4_1/a", "origin_choice": 2, "cell": {"a": 12.42, "c": 16.98}, "sites": [["Ba", "4a", 0, 0.25, 0.125], ["Ba", "8e", 0, 0.25, 0.361], ["Ba", "16f", 0.0265, 0.0423, 0.718], ["Ba", "16f", 0.2078, 0.0141, 0.1352], ["Os", "8c", 0, 0, 0], ["Os", "8d", 0, 0, 0.5], ["O", "16f", 0.0105, 0.4865, 0.1135], ["O", "16f", 0.0735, 0.4252, 0.5826], ["O", "16f", 0.0956, 0.1182, 0.4808], ["O", "16f", 0.0973, 0.4365, 0.4248], ["O", "16f", 0.1116, 0.3854, 0.9881], ["O", "16f", 0.1127, 0.1082, 0.0008]]}}, "notes_on_the_results": {"notes": ["Through its 8 to 12 O, each Ba shares faces with 6 to 10 Ba and 0 to 4 Os, edges with 0 to 3 Ba and 0 to 2 Os, and corners with 4 to 12 Ba and 0 to 4 Os. Through its 6 O, Os1 shares faces with 8 Ba, and corners with 6 Ba. Through its 6 O, Os2 shares edges with 8 Ba, and corners with 4 Ba.", "The relaxed crystal is itself among the listed phases, one from the Materials Project, and the Materials Project or the COD lists a sample in its space group.", "The magnetic order is undecided, since the lowest states are too close to rank with confidence.", "The gap depends on the order: in r²SCAN and on the same k-points, another state, with a net moment of 1.0 μB per formula unit, has a gap that is 0.05 eV narrower.", "The band gap is indirect, from the zone-boundary point k = (0.5, 0.5, 0) to Γ. The least direct gap lies at Γ. Here k is in the reciprocal axes of the conventional cell.", "Spin–orbit coupling changes the gap by at most a third, and on average narrows the direct gaps by under a third of the least one, so the bands are taken not to be inverted by it. Its band edges weren't searched for again with spin–orbit coupling, so its gap with that may be too wide.", "Without a U, the gap in r²SCAN of a compound with moments on an open d shell can be several times too narrow."]}, "run_times": {"relaxation_and_ground_state": ["The learned potential PET-MAD, first guess at the structure, which DFT may not use (78 atoms): 18 s on 4 vCPUs (Intel Xeon).", "r²SCAN single point, 47 runs: from 11 s (78 atoms, 16 k-points, light settings) to 5.4 min (78 atoms, 3×3×3 k-mesh, spin-polarised) on 16 vCPUs, summing to 52 min.", "r²SCAN relaxation (78 atoms, 3×3×3 k-mesh, spin-polarised, 7 steps): 77 s on 16 vCPUs (AMD EPYC).", "r²SCAN single point with band energies, 3 runs (78 atoms, spin-polarised): from 58 s (2×2×2 k-mesh, bands at 16 k-points) to 4.9 min (3×3×3 k-mesh, bands at 105 k-points) on 16 vCPUs (AMD EPYC), summing to 9.4 min.", "r²SCAN+SOC single point with band energies (78 atoms, 2×2×2 k-mesh, bands at 16 k-points): 3.3 min on 16 vCPUs (AMD EPYC).", "Together these used 18 vCPU-hours."]}}